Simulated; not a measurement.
{"formula": "HfZrO4", "space_group": "Cmmm", "property": "vacancy", "of": {"defect": "Zr vacancy", "charge": 0}, "method": {"name": "r²SCAN supercell, relaxed in a fixed cell", "program": "dft", "known_error": "In 25 pure metals the vacancy's energy was 0.3 eV from the measured one on average and up to 1.1 eV off, and five vacancies other than O's in compounds with a gap were 0.2 to 1.1 eV too low; no alloy or metallic compound was checked, and of magnetic compounds only two oxides, whose O vacancies were 0.3 and 0.9 eV too high."}, "notes": ["Those differ slightly, which adds to the error of any difference between the runs, and can by itself fail a check.", "It is in a supercell of 96 atoms that repeats every 11.7 Å.", "In the compound the chemical potential of Zr is at most its element's, and wherever it is lower, the vacancy costs less by as much.", "Only the neutral defect was calculated, though in a crystal with a gap a charged one may cost less.", "The values leave out spin–orbit coupling.", "The remaining notes are on the crystal's structure and ground state.", "The gap in r²SCAN is typically 20 to 30% too narrow, by our tests."], "caution": "Some of these results are doubtful; see the notes after them.", "structure": {"cell": {"a": 6.856, "b": 6.871, "c": 3.238}, "sites": [["Hf", "2a", 0, 0, 0], ["Zr", "2c", 0.5, 0, 0.5], ["O", "4g", 0.3043, 0, 0], ["O", "4j", 0, 0.1935, 0.5]], "relaxed_in": "r²SCAN", "starting_structure": "a calculated one from the Materials Project"}, "values": {"formation_energy_with_its_atom_put_in_its_element_eV": 16.68, "the_same_with_no_atom_moved_eV": 19.21, "element_as": "ω-Zr (space group P6/mmm, lower in r²SCAN than its usual form)", "change_of_net_moment_muB": 2.0}, "ground_state": {"method": "r²SCAN", "program": "dft", "energy_above_hull_meV_per_atom": 52, "magnetic_order": "none"}, "notes_on_the_results": {"notes": ["The energy with no atom moved is rough, since it adds the gain by relaxing as found on the relaxation's coarser k-points.", "Relaxing moves the nearest atoms: 6 O by between 1.00 Å inwards and 0.22 Å outwards. That counts only the distance from the site, and the whole move is up to 1.59 Å. The distances that shorten by 0.4 Å or more, to under 3.6 Å, are 1 O–O from 2.98 to 1.25 Å, 1 O–Zr from 3.86 to 3.16 Å, 1 Hf–O from 4.34 to 3.26 Å, 1 Hf–O from 4.34 to 3.46 Å, 1 O–O from 2.98 to 2.31 Å, 1 O–O from 3.51 to 2.86 Å and 2 more, which may include new bonds.", "The crystal's gap in r²SCAN is 4.20 eV, and the vacancy leaves 2.0 empty states in it, about 1.2 eV above the valence band.", "Many real oxides, nitrides and halides trap a hole on one or two anions beside a cation's vacancy, and a functional without exact exchange tends to spread it. So such a vacancy's empty levels may lie much deeper in the gap, and nothing here shows that it is a shallow acceptor.", "The final run's finer k-points lowered the vacancy's energy by 0.32 eV, which is included. A learned potential (PET-OMat) gave DFT its first guess. It also pushed the atoms around this vacancy to look for other minima, and the lowest that it reached in that way led DFT to the form that counts. Such a search can miss a still lower one. Five further starting structures for DFT had a new bond or two between the vacancy's anions. Those gave no clearly lower form. Also relaxed: the same site from a starting structure with bonded anions, 0.44 eV higher (its largest move is O's 1.04 Å and its shortest new contact is O–O at 1.20 Å); the same site from a starting structure with bonded anions, 0.40 eV higher (its largest move is O's 0.92 Å and its shortest new contact is O–O at 1.22 Å); the same site from the undistorted crystal, 1.09 eV higher (its largest move is O's 0.23 Å); the same site from a starting structure with bonded anions, 1.15 eV higher; the same site from a starting structure with bonded anions, 3.48 eV higher.", "The remaining notes are on the crystal's structure and ground state.", "Another structure of this formula, one from the Materials Project in space group I4_1md, lies 15 meV per atom below the crystal."]}, "run_times": {"this_property": ["The learned potential PET-OMat, relaxations of a supercell with a vacancy (95 atoms, 1 defect position): 1.8 min on 16 vCPUs (AMD EPYC).", "r²SCAN relaxation in a fixed cell, 13 runs (4 k-points): from 38 s (96 atoms, 6 steps) to 6.3 min (95 atoms, spin-polarised, 21 steps) on 16 vCPUs (AMD EPYC), summing to 27 min.", "r²SCAN single point, 17 runs (95 atoms, spin-polarised): from 37 s (4 k-points) to 2.6 min (16 k-points) on 16 vCPUs (AMD EPYC), summing to 19 min.", "r²SCAN single point, 2 runs (6 atoms): 5 s (64 k-points) and 7 s (256 k-points) on 4 vCPUs (AMD EPYC).", "r²SCAN single point, 4 runs (95 atoms, 4 k-points, spin-polarised): 3.0 to 4.4 min each on 16 vCPUs (AMD EPYC), summing to 15 min.", "Together these used 17 vCPU-hours.", "Its runs, timed or not, include those on the perfect crystal, but not any shared ones behind its element's energy."]}}